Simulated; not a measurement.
{"material": "amorphous Si₆₀Al₂₉Zr₁₁ oxide", "family": "silicate glasses and oxynitrides", "design": {"base": "Si", "second": "Zr", "second_percent": 11, "third": "Al", "third_percent": 29, "fourth": null, "fourth_percent": 0, "nitrogen": 0}, "nominal_atomic_percent": {"Al": 10.16, "O": 64.97, "Si": 21.02, "Zr": 3.85}, "method": "The learned potential PET-MAD-S 1.6 cooled 6 melts of about 100 atoms (starting temperature 3700 to 4500 K) at 80 to 99 K/ps, with its pressure corrected to DFT's, to 45% of their starting temperature, and then to 300 K in a few ps. r²SCAN+rVV10 then relaxed each glass's atoms and volume at 0 K. Springs kept the hot anions from pairing. So fast a quench leaves more disorder than a real glass has, and the composition may really crystallise or unmix. VASP then calculated the cells in r²SCAN+rVV10 at one k-point, without spin. A cell counts as relaxed if no force is over 0.15 eV/Å. A learned potential proposes how the ions follow a strain or a field, and directions in which it slides are pinned. That can leave one cell's modulus a fifth too high. The moduli are Voigt's averages, an upper bound. Neighbours are counted within 1.32 times the cation's usual distance to its three nearest anions, and their means are over the cations. The mean bond length averages each kind of bond's median. The formation energy is from the elements' crystals and molecules, whose runs had their own cutoff and k-meshes, with no correction. The electrons' responses are plain r²SCAN's. The spectrum is of independent electrons on a finer mesh, with the empty bands raised by HSE06's shift. Tauc's line is fitted where α is 30,000 to 200,000 per cm, and no gap is given where it ends well below the cells' lowest transitions. The index is at 633 nm, from ε∞ in a finite field, with that spectrum's dispersion.", "check_against_measurements": {"summary": "Against measurements on dense films and bulk glasses of oxides and oxynitrides, this method's mean error, and its root-mean-square error in a change, were: density 1% low and 5% (45 cases); Young's modulus 18% low and 21% (29 cases); index 1% high and 3% (34 cases); dielectric constant κ 3% low and 37% (76 cases); Tauc gap 13% low and 23% (31 cases, and 1 with no value). Over amorphous materials of all sorts, they were 1% high and 2% for 50 bond lengths, and 1% high and 13% for 53 coordination numbers. No formation energy or thermal conductivity was compared.", "properties": {"density": {"bar": "met", "least_change_taken_as_resolved": "12%"}, "Young's modulus": {"bar": "missed, with an error in a change of 21% (23% among films), against a bar of 11% and 64% for predicting no change", "least_change_taken_as_resolved": "26%"}, "refractive index": {"bar": "missed, with an error in a change of 4.1% among films, against a bar of 3.5% and 19% for predicting no change", "least_change_taken_as_resolved": "7%"}, "dielectric constant κ": {"bar": "missed, with an error in a change of 37% (45% among films), against a bar of 15% and 90% for predicting no change", "least_change_taken_as_resolved": "57%"}, "Tauc gap": {"bar": "missed, with an error in a change of 23%, against a bar of 9% and 39% for predicting no change", "least_change_taken_as_resolved": "26%"}, "mean bond length": {"bar": "missed, with an error in a change of 2.7% among films, against a bar of 2% and 22% for predicting no change", "least_change_taken_as_resolved": "4%"}, "mean coordination number": {"bar": "missed, with an error in a change of 13% (15% among films), against a bar of 10% and 69% for predicting no change", "least_change_taken_as_resolved": "17%"}}}, "density_g_per_cm3": {"mean": 2.756, "standard_error": 0.052, "cells": 6}, "youngs_modulus_gpa": {"mean": 82.328, "standard_error": 3.649, "cells": 6}, "refractive_index": {"mean": 1.605, "standard_error": 0.009, "cells": 4}, "static_dielectric_constant": {"mean": 6.404, "standard_error": 0.169, "cells": 4}, "tauc_gap_ev": {"mean": 5.727, "standard_error": 0.051, "cells": 4}, "mean_coordination": {"mean": 4.23, "standard_error": 0.02, "cells": 6}, "mean_bond_length_angstrom": {"mean": 1.732, "standard_error": 0.004, "cells": 6}, "formation_energy_ev_per_atom": {"mean": -3.061, "standard_error": 0.009, "cells": 6}, "reuss_lower_bound_on_youngs_modulus_gpa": 72.003, "neighbours": {"Al": {"O": {"number": 4.167, "median_distance_angstrom": 1.77}}, "O": {"Al": {"number": 0.644, "median_distance_angstrom": 1.77}, "Si": {"number": 1.299, "median_distance_angstrom": 1.618}, "Zr": {"number": 0.335, "median_distance_angstrom": 2.103}}, "Si": {"O": {"number": 4.0, "median_distance_angstrom": 1.618}}, "Zr": {"O": {"number": 5.652, "median_distance_angstrom": 2.103}}}, "spectrum": {"note": "Near and below the gap it includes the defect states that so fast a quench leaves.", "photon_energy_ev": [4.7, 5.2, 5.7, 6.2, 6.7, 7.2, 7.7, 8.2, 8.7], "epsilon_2": [0.0, 0.002, 0.022, 0.071, 0.243, 0.617, 0.839, 0.998, 1.144]}, "notes_on_the_results": {"remarks": ["HSE06's highest filled and lowest empty levels at Γ, which may be a defect's, lie 5.19, 4.80, 5.72, 5.56 eV apart in the cells. It puts the six levels on each side of the gap 1.23 eV further apart, on average, than r²SCAN does.", "Tauc's line is fitted to the cells' mean r²SCAN spectrum of independent electrons, raised by that much, where α is 30,000 to 200,000 cm⁻¹. α first reaches 10,000 cm⁻¹ at 6.15 eV and 100,000 cm⁻¹ at 7.05 eV.", "The cells' own indices are 1.616, 1.626, 1.591, 1.588, and those cells' mean density is 2.819 g/cm³."]}, "run_times": ["melt and quench on the learned potential PET-MAD-S 1.6 (with VASP's single points, to correct its pressure), 6 runs (97 to 100 atoms): 4,078 to 9,006 s each on 4 vCPUs (AMD EPYC, Intel Xeon).", "r²SCAN+rVV10 relaxation in VASP, 6 runs (97 to 100 atoms): 207 to 566 s each on 16 vCPUs (AMD EPYC, Intel Xeon).", "r²SCAN response to a field in VASP, 4 runs (100 atoms): 680 to 2,068 s each on 16 vCPUs (AMD EPYC, Intel Xeon).", "r²SCAN+rVV10 force constants in VASP, 4 runs (100 atoms): 500 to 614 s each on 16 vCPUs (AMD EPYC).", "r²SCAN+rVV10 elastic constants in VASP, 6 runs (97 to 100 atoms): 611 to 1,380 s each on 16 vCPUs (AMD EPYC, Intel Xeon).", "HSE06 levels in VASP, 4 runs (100 atoms): 140 to 184 s each on 16 vCPUs (AMD EPYC, Intel Xeon).", "r²SCAN optical spectrum in VASP, 4 runs (100 atoms): 410 to 607 s each on 16 vCPUs (AMD EPYC)."]}